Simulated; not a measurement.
{"material": "amorphous Hf₈₈Al₁₂ oxynitride with 41% N", "nominal_atomic_percent": {"Al": 4.6, "Hf": 33.72, "N": 25.29, "O": 36.39}, "how_its_cells_were_made": "The learned potential PET-MAD-S 1.6 cooled 6 melts of about 100 atoms (starting temperature 4400 to 4500 K) at 97 to 290 K/ps, with its pressure corrected to DFT's, to 45% of their starting temperature, and then to 300 K in a few ps. VASP, in r²SCAN+rVV10 without spin, then relaxed each glass's atoms and volume at 0 K. Springs kept the hot anions from pairing. So fast a quench leaves more disorder than a real glass has, and the composition may really crystallise or unmix.", "cell": "Number 6 of 6. One cell's values scatter about the glass's.", "atoms_in_the_cell": {"Al": 5, "Hf": 33, "N": 25, "O": 36}, "structure": {"method": "A learned potential's quench, last relaxed in r²SCAN+rVV10 by our DFT code.", "cubic_cell_side_angstrom": 10.732, "positions_angstrom": {"Al": [[6.41, 0.5, 5.23], [2.7, 8.9, 9.01], [9.96, 1.57, 1.15], [4.18, 4.59, 9.71], [6.2, 5.29, 1.27]], "Hf": [[1.74, 4.46, 4.12], [4.52, 5.72, 6.32], [1.19, 4.29, 1.15], [9.14, 6.67, 0.37], [7.72, 10.57, 10.26], [7.01, 5.93, 8.51], [2.82, 9.57, 3.38], [3.3, 6.8, 1.47], [0.51, 9.24, 0.74], [7.41, 2.12, 2.7], [1.38, 1.21, 8.93], [9.12, 1.29, 7.46], [0.89, 6.83, 6.23], [5.15, 9.1, 6.68], [8.44, 8.25, 5.38], [4.67, 3.74, 3.48], [8.71, 9.69, 2.49], [10.38, 9.08, 8.43], [0.47, 10.07, 5.59], [2.13, 3.86, 6.94], [10.1, 2.48, 4.37], [4.54, 1.19, 8.78], [3.68, 1.42, 5.62], [2.62, 1.44, 1.45], [5.69, 9.88, 2.52], [5.89, 6.85, 3.69], [6.98, 3.45, 5.79], [6.97, 2.88, 10.47], [1.31, 6.22, 9.45], [0.64, 7.43, 3.21], [5.64, 8.18, 9.9], [8.92, 5.32, 3.54], [9.71, 4.39, 8.51]], "N": [[4.8, 5.67, 2.35], [1.97, 8.4, 1.88], [5.67, 5.0, 4.76], [7.79, 5.92, 1.92], [3.43, 3.41, 5.23], [2.69, 5.2, 10.69], [5.1, 2.95, 9.62], [5.61, 7.49, 7.99], [5.78, 2.18, 4.35], [0.71, 3.36, 5.51], [1.7, 5.84, 2.45], [10.53, 5.14, 10.5], [4.51, 8.29, 2.68], [0.42, 0.05, 7.56], [2.54, 5.72, 5.67], [8.3, 3.47, 4.17], [10.54, 6.15, 4.6], [10.12, 8.4, 6.58], [2.84, 1.92, 7.61], [9.83, 8.0, 1.9], [0.71, 5.24, 7.78], [2.72, 3.2, 2.47], [10.68, 7.78, 10.07], [1.65, 8.46, 4.75], [9.53, 10.56, 0.59]], "O": [[6.17, 3.52, 1.69], [3.58, 5.0, 8.09], [1.37, 0.1, 2.19], [10.64, 3.89, 2.87], [3.62, 7.99, 10.26], [6.13, 4.62, 7.29], [7.22, 0.22, 3.54], [10.55, 2.45, 8.63], [5.54, 5.73, 10.34], [6.98, 9.27, 1.02], [7.79, 1.61, 9.2], [8.66, 10.11, 8.49], [3.65, 9.79, 7.9], [4.07, 0.31, 2.25], [9.71, 9.35, 4.22], [6.74, 1.07, 0.94], [1.72, 7.8, 8.06], [7.91, 4.53, 9.74], [7.23, 8.51, 3.5], [5.21, 0.71, 6.84], [8.76, 6.07, 7.76], [0.8, 2.18, 0.49], [7.47, 1.48, 6.25], [3.1, 1.05, 10.21], [4.89, 7.54, 5.41], [4.81, 10.25, 4.71], [2.14, 0.39, 4.84], [8.67, 2.76, 1.05], [7.58, 7.43, 9.97], [7.04, 9.55, 6.06], [9.45, 1.15, 2.83], [1.44, 9.94, 9.75], [9.83, 0.88, 5.54], [7.8, 6.44, 4.84], [8.73, 3.35, 7.05], [5.79, 10.13, 9.44]]}}, "density": {"method": "The volume that VASP's r²SCAN+rVV10 gave after the learned potential's quench.", "known_error": "It was 4% from the measured density (root mean square) in 45 oxide glasses and dense films.", "g_per_cm3": 9.34}, "thermal_conductivity": {"method": "Calculated by the harmonic theory of Allen and Feldman, in r²SCAN+rVV10 without spin, by our plane-wave PAW DFT code. That relaxed the cell's atoms again at its volume, to 0.003 eV/Å, and found its force constants by perturbation theory, at 500 eV and Γ. They were interpolated to 4×4×4 wavevectors, with the long-ranged forces of the Born charges. A mode's diffusivity sums its couplings to the others by the heat flux, and we gave that sum's delta function a Gaussian's standard deviation of 1.2 meV, which is four spacings of the lower half of the modes. The modes have Bose–Einstein statistics, and the structure is frozen at every temperature. Anharmonicity, the long free paths of sound waves, any electrons' heat and a film's interfaces are left out.", "known_error": "It usually reads low, and it failed its check on films. For about 55 bulk oxide glasses at room temperature, it gave a median 0.8 of the measured value, and 0.65 to 1.1 for eight in ten. About a quarter of those were measured as diffusivities, which we multiplied by our own heat capacities. For 19 oxide and nitride films the median was 0.8 too, but that range was 0.5 to 1.6, and it predicted the changes between one laboratory's films no better than assuming none. In–Zn and In–Ga–Zn oxides read 0.45 to 0.75, and no oxide of Hf or Zr could be checked. Other temperatures are nearly unchecked, and the cold values can be much lower still, as Si₃N₄'s was at 100 K.", "at_300_k_w_per_m_k": 0.782, "along_x_y_and_z_at_300_k_w_per_m_k": [0.809, 0.773, 0.765], "by_temperature_w_per_m_k": {"100 K": 0.388, "150 K": 0.528, "200 K": 0.638, "250 K": 0.721, "300 K": 0.782, "400 K": 0.861, "500 K": 0.906, "600 K": 0.933}}, "dielectric_response": {"method": "Perturbation theory in r²SCAN+rVV10 by our DFT code, on a shifted 2×2×2 mesh, with the ions' part from the harmonic modes at Γ. One soft mode can dominate that part in a cell.", "known_error": "These weren't themselves checked against measurements. In 356 oxide cells both constants were a median 2% above those of a method in VASP, whose static constant erred by about 25% against measured oxides. That one was 1.6 to 1.8 times too high for five of nine films with much La or Zr, and only 0.4 to 0.6 of the four highest measured constants, those of Nb₂O₅, SrTa₂O₆, LaLuO₃ and a bismuth borate.", "electronic_dielectric_constant": 5.51, "static_dielectric_constant": 31.1, "mean_born_charges_e": {"Al": 3.05, "Hf": 4.81, "N": -3.2, "O": -2.61}}, "notes_on_the_results": {"remarks": ["2 of the 6 melts showed Bragg peaks at first, and ended amorphous only when cooled again, faster."]}, "run_times": ["r²SCAN+rVV10 relaxation, perturbation theory with a field and Allen–Feldman sums in our DFT code (99 atoms): 875 s on 16 vCPUs (AMD EPYC)."]}